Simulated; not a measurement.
{"formula": "(NH4)2SrFe(CN)6", "space_group": "P2_1/c", "property": "Seebeck coefficient against doping and temperature", "of": {"carriers": "holes"}, "method": {"name": "Boltzmann equation at a constant relaxation time, on r²SCAN's bands with spin–orbit coupling and without rVV10", "program": "The DFT code and BoltzTraP2 26.3.1", "known_error": "In our only tests with gaps over 1 eV in r²SCAN, on three oxides and TiCoSb, whose gaps reach 2.2 eV, it fell short of all 14 measured coefficients, typically by a third. Our checks add no k-points between the lines that a note describes, so a value can occasionally be off by several times what they show, above all where many bands cross near an edge, as in a supercell."}, "notes": ["Each mass is that of one parabolic band with as many holes and the same conductivity or Seebeck coefficient.", "The values without an axis are for grains of all orientations side by side. In so low a symmetry the axes are the conductivity's principal ones, which are found anew at each doping and temperature.", "While one sign of carrier conducts, the coefficient depends on how the relaxation time changes with energy, and not on its length. The second set of values has scattering in proportion to the density of states, which in doped crystals missed measurements by more, nearly always falling short, and sometimes had the wrong sign.", "Doping only moves the Fermi level in the static crystal's bands, which is crude at 10²¹ per cm³. Phonon drag and polarons are left out, and whether the crystal can be so doped or so heated isn't calculated.", "The remaining notes are on the crystal's structure and ground state.", "The gap in r²SCAN+rVV10 is typically 20 to 30% too narrow, by our tests."], "caution": "Some of these results are doubtful; see the notes after them.", "structure": {"cell": {"a": 7.386, "b": 7.401, "c": 13.087, "beta": 124.45}, "sites": [["Sr", "2a", 0, 0, 0], ["Fe", "2d", 0.5, 0, 0.5], ["C", "4e", 0.2775, 0.0268, 0.3326], ["C", "4e", 0.305, 0.6179, 0.0265], ["C", "4e", 0.4167, 0.2207, 0.5322], ["N", "4e", 0.1352, 0.0502, 0.2281], ["N", "4e", 0.1843, 0.6867, 0.0458], ["N", "4e", 0.238, 0.0369, 0.7499], ["N", "4e", 0.3627, 0.1423, 0.0523], ["H", "4e", 0.1174, 0.0003, 0.7627], ["H", "4e", 0.2075, 0.5255, 0.171], ["H", "4e", 0.2333, 0.1748, 0.7408], ["H", "4e", 0.389, -0.0058, 0.8254]], "relaxed_in": "r²SCAN+rVV10", "starting_structure": "a measured one from the Crystallography Open Database"}, "values": {"net_doping_per_cm3": [1e+18, 1e+19, 1e+20, 1e+21], "seebeck_coefficient_microvolt_per_K": {"300 K": [769, 571, 372, 173], "600 K": [820, 622, 423, 224], "900 K": [844, 645, 446, 247]}, "seebeck_coefficient_with_scattering_by_density_of_states_microvolt_per_K": {"300 K": [746, 548, 351, 164], "600 K": [815, 616, 418, 221], "900 K": [843, 645, 446, 248]}, "seebeck_coefficient_by_axis_microvolt_per_K": {"best conducting": {"300 K": [770, 571, 373, 169], "600 K": [807, 608, 410, 208], "900 K": [828, 630, 431, 230]}, "second": {"300 K": [762, 564, 366, 166], "600 K": [814, 616, 418, 219], "900 K": [838, 639, 440, 241]}, "third": {"300 K": [798, 600, 404, 223], "600 K": [885, 687, 489, 292], "900 K": [895, 697, 498, 298]}}, "conductivity_over_relaxation_time_1e18_per_ohm_m_s": {"300 K": [0.0017, 0.017, 0.17, 1.5], "600 K": [0.001, 0.01, 0.1, 0.96], "900 K": [0.00076, 0.0076, 0.075, 0.71]}, "conductivity_over_relaxation_time_by_axis_1e18_per_ohm_m_s": {"best conducting": {"300 K": [0.0025, 0.025, 0.25, 2.3], "600 K": [0.0014, 0.014, 0.14, 1.3], "900 K": [0.00098, 0.0097, 0.097, 0.9]}, "second": {"300 K": [0.0022, 0.022, 0.22, 1.9], "600 K": [0.0013, 0.013, 0.13, 1.2], "900 K": [0.00089, 0.0089, 0.089, 0.84]}, "third": {"300 K": [0.00044, 0.0044, 0.044, 0.4], "600 K": [0.00041, 0.0041, 0.041, 0.41], "900 K": [0.0004, 0.004, 0.04, 0.4]}}, "fermi_level_below_the_valence_band_top_eV": {"300 K": [-0.18, -0.12, -0.06, 0.01], "600 K": [-0.41, -0.29, -0.17, -0.05], "900 K": [-0.66, -0.48, -0.3, -0.12]}, "conductivity_mass_in_electron_masses": {"300 K": [16, 16, 17, 18], "600 K": [27, 27, 27, 29], "900 K": [37, 37, 38, 40]}, "seebeck_mass_in_electron_masses": {"300 K": [8.5, 8.4, 8.4, 7.5], "600 K": [6.3, 6.3, 6.2, 5.9], "900 K": [5.0, 5.0, 5.0, 4.8]}, "highest_power_factor_over_relaxation_time_1e10_W_per_m_K2_s": {"300 K": 4.6, "600 K": 4.8, "900 K": 4.3}, "doping_at_that_power_factor_per_cm3": {"300 K": 8e+20, "600 K": 1e+21, "900 K": 1e+21}, "seebeck_coefficient_at_that_power_factor_microvolt_per_K": {"300 K": 193, "600 K": 224, "900 K": 247}, "gap_of_these_bands_eV": 4.69}, "ground_state": {"method": "r²SCAN+rVV10", "program": "dft", "energy_above_hull_meV_per_atom": 107, "magnetic_order": "none"}, "notes_on_the_results": {"notes": ["The holes are so heavy that they may hop rather than move in bands, which the calculation assumes.", "The bands have a gap of 4.69 eV, against a gap of 4.70 eV without spin–orbit coupling.", "Within 0.3 eV of their top, the valence bands have maxima at the zone-boundary point k = (0.5, 0.5, −0.5) (one valley, shared by 2 bands), at the zone-boundary point k = (0.5, 0.5, −0.5) (one valley, 0.10 eV lower), at the zone-boundary point k = (0.5, 0.5, −0.5) (one valley, 0.12 eV lower), at the zone-boundary point k = (0.5, 0, −1) (one valley, 0.15 eV lower) and further off at other points. Here k is in the reciprocal axes of the conventional cell. Valleys with a barrier of under 15 meV between them count as one. Where two bands cross, the interpolation can make the crossing look like a valley.", "The sums count the calculated bands' states within 1.2 eV of the band edges, with BoltzTraP2's limit on the Fermi function's argument (fd._FD_XMAX) set to 60. For the second set, our script finds the mean squared velocity at each energy in bins of 0.005 meV, on up to eight randomly shifted k-meshes.", "BoltzTraP2 interpolated the bands from 298 k-points that symmetry leaves distinct, and misses further points near the edges by about 1 meV. The crystal's lattice planes lie up to 10.8 Å apart, so each k-point near a band edge was put on a line of 12 across the zone, at right angles to those planes. As a check, the sums were repeated with lines of half as many, and with a Fourier series that is smoother from one line to the next, each time with other random shifts. That changes the given tables of Seebeck coefficients and conductivities by 3% or less, with a coefficient's size taken as at least 86 μV/K and at most 500.", "The highest power factor is sought among the dopings of 10¹⁷ to 10²¹ per cm³ that give the coefficient the carriers' own sign, and leave the Fermi level within 0.5 eV of the gap. At 600 and 900 K it is still rising at one of those limits."]}, "run_times": {"this_property": ["r²SCAN single point, 2 runs (48 atoms): 7 s (18 k-points) and 17 s (72 k-points) on 16 vCPUs (AMD EPYC).", "r²SCAN single point with band energies, 3 runs (48 atoms, 18 k-points): from 10 s (bands at 15 k-points) to 15 s (bands at 54 k-points) on 16 vCPUs (AMD EPYC), summing to 38 s.", "r²SCAN+SOC single point with band energies, 2 runs (48 atoms, 18 k-points): 59 s (bands at 25 k-points) and 2.5 min (bands at 87 k-points) on 16 vCPUs (Intel Xeon).", "r²SCAN+SOC single point with band energies, 2 runs (48 atoms, 18 k-points, bands at 116 k-points): 4.5 to 4.9 min each on 16 vCPUs (Intel Xeon).", "BoltzTraP2, band interpolation and Boltzmann transport, 3 runs (48 atoms, 28 bands): from 23 s (154 irreducible k-points) to 32 s (298 irreducible k-points) on 4 vCPUs (AMD EPYC), summing to 84 s.", "BoltzTraP2, band interpolation and search for valleys (48 atoms, 28 bands, 72 irreducible k-points): 3 s on 4 vCPUs (AMD EPYC).", "Together these used 3.8 vCPU-hours."]}}